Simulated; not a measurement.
{"formula": "CoRhIr2", "space_group": "I-4m2", "property": "a calculation that gave no result", "of": {"calculation": "magnetocrystalline anisotropy", "settings": {"functional": "r2SCAN", "self-consistent": false}}, "method": {"name": "magnetocrystalline anisotropy, for the crystal as relaxed in r²SCAN", "program": "dft"}, "notes": ["The remaining notes are on the crystal's structure and ground state.", "r²SCAN puts the magnetic metals Cr, Fe and Co too low in energy beside many of their compounds, so one that has been made can seem unstable, most of all where that element is among its competing phases.", "r²SCAN can give a metal moments that are too large, or that the real one lacks, and can choose the wrong order."], "caution": "The crystal's structure or ground state is in some doubt; see the notes after the results.", "structure": {"cell": {"a": 3.782, "c": 7.491}, "sites": [["Co", "2a", 0, 0, 0], ["Rh", "2c", 0, 0.5, 0.25], ["Ir", "2b", 0, 0, 0.5], ["Ir", "2d", 0, 0.5, 0.75]], "relaxed_in": "r²SCAN", "starting_structure": "a calculated one from the Alexandria database"}, "ground_state": {"method": "r²SCAN", "program": "dft", "energy_above_hull_meV_per_atom": 22, "magnetic_order": "antiferromagnetic", "kind_of_order_is_decided_in_this_method": false}, "notes_on_the_results": {"notes": ["The anisotropy is not settled, since the spins' response to spin–orbit coupling comes out unstable. An unstable response may be the method's fault, or the calculated collinear order may be no minimum.", "The remaining notes are on the crystal's structure and ground state.", "The magnetic order is undecided, since the lowest states are too close to rank with confidence.", "In its magnetic order, a distortion shifts atoms by up to 0.02 Å, which is averaged out in the structure that is given."]}, "run_times": {"this_calculation": ["r²SCAN single point with force-theorem magnetic anisotropy, stopped by an error, 3 runs (16 atoms, 225 k-points, spin-polarised): 8.3 to 38 min each on 16 vCPUs (Intel Xeon), summing to 62 min."]}}